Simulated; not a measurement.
{"material": "amorphous Lu₂Si₂O₇ on 4H-SiC", "family": "amorphous insulators on GaN and silicon carbide", "design": {"channel": "4H-SiC", "host": "Si", "guest": "Lu", "share": 0.5, "nitrogen": 0}, "what": "one periodic stack of amorphous Lu₂Si₂O₇ and 4H-SiC(0001), with two interfaces", "formula": "Lu18C120H24O75Si138", "method": "Quenched from the melt with the learned potential PET-MAD, and partly relaxed in r²SCAN with the channel's inner planes held. The barriers use this stack's line-up, HSE06 edges for the channel, and dielectric-dependent PBE0 edges for the vibrating glass. The channel is two mirrored halves, whose backs are capped with hydrogen and face each other across a gap.", "check_against_measurements": {"summary": "Barriers for holes were compared with 18 photoemission values from three groups, mostly of simple oxides on GaN. A change of insulator within one group's values was 0.63 eV off, against 1.03 eV for predicting no change, but among the metal oxides alone it was hardly better than predicting no change. Barriers for electrons failed the same check (1.6 eV off, no better than no change), and oxynitrides, the interface's own dipole and the other properties are unchecked.", "properties": {"barrier for holes": {"bar": "missed, with an error in a change of 0.63 eV, where 0.5 was allowed and predicting no change gives 1.03", "least_change_taken_as_resolved": "0.65 eV"}}, "failed": {"barrier for electrons": "an error in a change of 1.63 eV, against a bar of 0.50 and 1.60 for predicting no change"}}, "known_limit": "Against 12 measured cases on GaN and SiC, ten of this method's conduction edges were within about 0.8 eV, as often high as low. MgO's was about 3 eV too low, and that of an oxide of Al and Ti 1.5 eV too high. So a change in the barrier for electrons between insulators was no better than predicting none.", "caveats": ["By our own rule, a cell is partly crystallised if its cations' strongest Bragg peak is over half a perfect crystal's. Glassy ones have 0.15 to 0.4 of it, and some lie between.", "The hybrid's gaps of these glasses can miss those of real films by about 2 eV either way. Silica's is 9.9 eV against a measured 8.9 (Afanas'ev and Stesmans, 2000), and MgO's barriers on GaN are 2.3 eV for holes and 0.1 for electrons, against a measured 1.2 and 2.8 (Supardan and colleagues, 2019)."], "against_photoemission": "This very pair wasn't compared. In the check's SiO₂ on 4H-SiC, the insulator's conduction edge over the channel's valence edge is 0.13 eV above one group's measured value, and the barrier for holes is 0.88 eV above one group's measured value. This design may miss by another amount.", "quench_ps": 13.8, "partly_crystallised": false, "strongest_bragg_peak_of_the_cations": 0.237, "barriers_ev": {"electrons": 1.505, "holes": 2.776}, "r2scan_gap_at_one_k_point_ev": 2.852, "largest_force_left_ev_angstrom": 0.082, "structure_from_learned_potential": {"lattice_angstrom": [[9.228, 5.328, 0.0], [-9.228, 5.328, 0.0], [0.0, 0.0, 44.84]], "sites_fractional": [["Si", 0.9955, 0.4992, 0.6129], ["Si", 0.1628, 0.8276, 0.6103], ["Si", 0.9985, 0.9998, 0.6121], ["Si", 0.1679, 0.3395, 0.6117], ["Si", 0.3338, 0.6703, 0.612], ["Si", 0.3323, 0.1718, 0.6086], ["Si", 0.5004, 0.5078, 0.6103], ["Si", 0.6666, 0.8339, 0.6104], ["Si", 0.4945, 0.0067, 0.6128], ["Si", 0.6648, 0.3384, 0.6103], ["Si", 0.8282, 0.6687, 0.6118], ["Si", 0.8303, 0.1664, 0.6114], ["C", 0.164, 0.6631, 0.597], ["C", 0.3287, 0.9999, 0.597], ["C", 0.163, 0.1693, 0.5978], ["C", 0.3328, 0.5035, 0.597], ["C", 0.5002, 0.8399, 0.5987], ["C", 0.499, 0.3391, 0.5963], ["C", 0.6668, 0.6695, 0.5958], ["C", 0.8334, 0.0016, 0.5974], ["C", 0.6637, 0.1681, 0.5976], ["C", 0.8335, 0.505, 0.5977], ["C", 0.9974, 0.8332, 0.5978], ["C", 0.9979, 0.3343, 0.5982], ["Si", 0.1658, 0.6653, 0.5552], ["Si", 0.3328, 0.9995, 0.5549], ["Si", 0.1654, 0.1671, 0.5551], ["Si", 0.333, 0.5005, 0.555], ["Si", 0.5, 0.835, 0.5557], ["Si", 0.5001, 0.3348, 0.5546], ["Si", 0.667, 0.6669, 0.5545], ["Si", 0.8335, 0.0003, 0.5552], ["Si", 0.6658, 0.1662, 0.5553], ["Si", 0.834, 0.5015, 0.5553], ["Si", 0.9991, 0.8329, 0.5553], ["Si", 0.9998, 0.3338, 0.5555], ["C", 0.1667, 0.5, 0.5411], ["C", 0.3333, 0.8333, 0.5411], ["C", 0.1667, 1.0, 0.5411], ["C", 0.3333, 0.3333, 0.5411], ["C", 0.5, 0.6667, 0.5411], ["C", 0.5, 0.1667, 0.5411], ["C", 0.6667, 0.5, 0.5411], ["C", 0.8333, 0.8333, 0.5411], ["C", 0.6667, 1.0, 0.5411], ["C", 0.8333, 0.3333, 0.5411], ["C", 0.0, 0.6667, 0.5411], ["C", 0.0, 0.1667, 0.5411], ["Si", 0.1667, 0.5, 0.4989], ["Si", 0.3333, 0.8333, 0.4989], ["Si", 0.1667, 1.0, 0.4989], ["Si", 0.3333, 0.3333, 0.4989], ["Si", 0.5, 0.6667, 0.4989], ["Si", 0.5, 0.1667, 0.4989], ["Si", 0.6667, 0.5, 0.4989], ["Si", 0.8333, 0.8333, 0.4989], ["Si", 0.6667, 1.0, 0.4989], ["Si", 0.8333, 0.3333, 0.4989], ["Si", 0.0, 0.6667, 0.4989], ["Si", 0.0, 0.1667, 0.4989], ["C", 0.1667, 0.6667, 0.4848], ["C", 0.3333, 0.0, 0.4848], ["C", 0.1667, 0.1667, 0.4848], ["C", 0.3333, 0.5, 0.4848], ["C", 0.5, 0.8333, 0.4848], ["C", 0.5, 0.3333, 0.4848], ["C", 0.6667, 0.6667, 0.4848], ["C", 0.8333, 0.0, 0.4848], ["C", 0.6667, 0.1667, 0.4848], ["C", 0.8333, 0.5, 0.4848], ["C", 0.0, 0.8333, 0.4848], ["C", 0.0, 0.3333, 0.4848], ["Si", 0.1667, 0.6667, 0.4427], ["Si", 0.3333, 0.0, 0.4427], ["Si", 0.1667, 0.1667, 0.4427], ["Si", 0.3333, 0.5, 0.4427], ["Si", 0.5, 0.8333, 0.4427], ["Si", 0.5, 0.3333, 0.4427], ["Si", 0.6667, 0.6667, 0.4427], ["Si", 0.8333, 0.0, 0.4427], ["Si", 0.6667, 0.1667, 0.4427], ["Si", 0.8333, 0.5, 0.4427], ["Si", 0.0, 0.8333, 0.4427], ["Si", 0.0, 0.3333, 0.4427], ["C", 1.0, 0.5, 0.4288], ["C", 0.1667, 0.8333, 0.4288], ["C", 0.0, 0.0, 0.4288], ["C", 0.1667, 0.3333, 0.4288], ["C", 0.3333, 0.6667, 0.4288], ["C", 0.3333, 0.1667, 0.4288], ["C", 0.5, 0.5, 0.4288], ["C", 0.6667, 0.8333, 0.4288], ["C", 0.5, 1.0, 0.4288], ["C", 0.6667, 0.3333, 0.4288], ["C", 0.8333, 0.6667, 0.4288], ["C", 0.8333, 0.1667, 0.4288], ["Si", 1.0, 0.5, 0.3865], ["Si", 0.1667, 0.8333, 0.3865], ["Si", 0.0, 0.0, 0.3865], ["Si", 0.1667, 0.3333, 0.3865], ["Si", 0.3333, 0.6667, 0.3865], ["Si", 0.3333, 0.1667, 0.3865], ["Si", 0.5, 0.5, 0.3865], ["Si", 0.6667, 0.8333, 0.3865], ["Si", 0.5, 1.0, 0.3865], ["Si", 0.6667, 0.3333, 0.3865], ["Si", 0.8333, 0.6667, 0.3865], ["Si", 0.8333, 0.1667, 0.3865], ["C", 0.1667, 0.6667, 0.3725], ["C", 0.3333, 0.0, 0.3725], ["C", 0.1667, 0.1667, 0.3725], ["C", 0.3333, 0.5, 0.3725], ["C", 0.5, 0.8333, 0.3725], ["C", 0.5, 0.3333, 0.3725], ["C", 0.6667, 0.6667, 0.3725], ["C", 0.8333, 0.0, 0.3725], ["C", 0.6667, 0.1667, 0.3725], ["C", 0.8333, 0.5, 0.3725], ["C", 0.0, 0.8333, 0.3725], ["C", 0.0, 0.3333, 0.3725], ["H", 0.1667, 0.6667, 0.3486], ["H", 0.3333, 0.0, 0.3486], ["H", 0.1667, 0.1667, 0.3486], ["H", 0.3333, 0.5, 0.3486], ["H", 0.5, 0.8333, 0.3486], ["H", 0.5, 0.3333, 0.3486], ["H", 0.6667, 0.6667, 0.3486], ["H", 0.8333, 0.0, 0.3486], ["H", 0.6667, 0.1667, 0.3486], ["H", 0.8333, 0.5, 0.3486], ["H", 0.0, 0.8333, 0.3486], ["H", 0.0, 0.3333, 0.3486], ["Si", 0.0003, 0.4995, 0.999], ["Si", 0.1629, 0.8295, 0.0014], ["Si", 0.0041, 0.9966, 0.002], ["Si", 0.1631, 0.3295, 0.9994], ["Si", 0.3322, 0.6667, 0.9991], ["Si", 0.3328, 0.1711, 0.002], ["Si", 0.4992, 0.5002, 0.9989], ["Si", 0.6685, 0.8341, 0.0022], ["Si", 0.4911, 0.0074, 0.997], ["Si", 0.6727, 0.3385, 0.9988], ["Si", 0.8334, 0.6657, 0.0019], ["Si", 0.8307, 0.1631, 0.0006], ["C", 0.1665, 0.6653, 0.014], ["C", 0.3289, 0.0001, 0.0142], ["C", 0.1654, 0.1661, 0.0151], ["C", 0.3317, 0.4983, 0.0132], ["C", 0.5003, 0.8398, 0.0122], ["C", 0.5036, 0.3363, 0.0137], ["C", 0.665, 0.6658, 0.0143], ["C", 0.8364, 0.0003, 0.0143], ["C", 0.664, 0.1662, 0.0124], ["C", 0.835, 0.501, 0.0145], ["C", 0.9986, 0.8307, 0.016], ["C", 0.9967, 0.3305, 0.0136], ["Si", 0.1664, 0.666, 0.056], ["Si", 0.3329, 0.9997, 0.0563], ["Si", 0.1664, 0.1667, 0.0567], ["Si", 0.333, 0.4996, 0.0556], ["Si", 0.4997, 0.8352, 0.0555], ["Si", 0.5011, 0.3345, 0.056], ["Si", 0.6659, 0.6659, 0.0565], ["Si", 0.8342, 0.0005, 0.0567], ["Si", 0.6658, 0.1664, 0.0556], ["Si", 0.8337, 0.5, 0.0563], ["Si", 0.9999, 0.8327, 0.0572], ["Si", 0.9994, 0.333, 0.0559], ["C", 0.1667, 0.5, 0.0701], ["C", 0.3333, 0.8333, 0.0701], ["C", 0.1667, 1.0, 0.0701], ["C", 0.3333, 0.3333, 0.0701], ["C", 0.5, 0.6667, 0.0701], ["C", 0.5, 0.1667, 0.0701], ["C", 0.6667, 0.5, 0.0701], ["C", 0.8333, 0.8333, 0.0701], ["C", 0.6667, 1.0, 0.0701], ["C", 0.8333, 0.3333, 0.0701], ["C", 0.0, 0.6667, 0.0701], ["C", 0.0, 0.1667, 0.0701], ["Si", 0.1667, 0.5, 0.1123], ["Si", 0.3333, 0.8333, 0.1123], ["Si", 0.1667, 1.0, 0.1123], ["Si", 0.3333, 0.3333, 0.1123], ["Si", 0.5, 0.6667, 0.1123], ["Si", 0.5, 0.1667, 0.1123], ["Si", 0.6667, 0.5, 0.1123], ["Si", 0.8333, 0.8333, 0.1123], ["Si", 0.6667, 1.0, 0.1123], ["Si", 0.8333, 0.3333, 0.1123], ["Si", 0.0, 0.6667, 0.1123], ["Si", 0.0, 0.1667, 0.1123], ["C", 0.1667, 0.6667, 0.1264], ["C", 0.3333, 0.0, 0.1264], ["C", 0.1667, 0.1667, 0.1264], ["C", 0.3333, 0.5, 0.1264], ["C", 0.5, 0.8333, 0.1264], ["C", 0.5, 0.3333, 0.1264], ["C", 0.6667, 0.6667, 0.1264], ["C", 0.8333, 0.0, 0.1264], ["C", 0.6667, 0.1667, 0.1264], ["C", 0.8333, 0.5, 0.1264], ["C", 0.0, 0.8333, 0.1264], ["C", 0.0, 0.3333, 0.1264], ["Si", 0.1667, 0.6667, 0.1685], ["Si", 0.3333, 0.0, 0.1685], ["Si", 0.1667, 0.1667, 0.1685], ["Si", 0.3333, 0.5, 0.1685], ["Si", 0.5, 0.8333, 0.1685], ["Si", 0.5, 0.3333, 0.1685], ["Si", 0.6667, 0.6667, 0.1685], ["Si", 0.8333, 0.0, 0.1685], ["Si", 0.6667, 0.1667, 0.1685], ["Si", 0.8333, 0.5, 0.1685], ["Si", 0.0, 0.8333, 0.1685], ["Si", 0.0, 0.3333, 0.1685], ["C", 1.0, 0.5, 0.1824], ["C", 0.1667, 0.8333, 0.1824], ["C", 0.0, 0.0, 0.1824], ["C", 0.1667, 0.3333, 0.1824], ["C", 0.3333, 0.6667, 0.1824], ["C", 0.3333, 0.1667, 0.1824], ["C", 0.5, 0.5, 0.1824], ["C", 0.6667, 0.8333, 0.1824], ["C", 0.5, 1.0, 0.1824], ["C", 0.6667, 0.3333, 0.1824], ["C", 0.8333, 0.6667, 0.1824], ["C", 0.8333, 0.1667, 0.1824], ["Si", 1.0, 0.5, 0.2246], ["Si", 0.1667, 0.8333, 0.2246], ["Si", 0.0, 0.0, 0.2246], ["Si", 0.1667, 0.3333, 0.2246], ["Si", 0.3333, 0.6667, 0.2246], ["Si", 0.3333, 0.1667, 0.2246], ["Si", 0.5, 0.5, 0.2246], ["Si", 0.6667, 0.8333, 0.2246], ["Si", 0.5, 1.0, 0.2246], ["Si", 0.6667, 0.3333, 0.2246], ["Si", 0.8333, 0.6667, 0.2246], ["Si", 0.8333, 0.1667, 0.2246], ["C", 0.1667, 0.6667, 0.2387], ["C", 0.3333, 0.0, 0.2387], ["C", 0.1667, 0.1667, 0.2387], ["C", 0.3333, 0.5, 0.2387], ["C", 0.5, 0.8333, 0.2387], ["C", 0.5, 0.3333, 0.2387], ["C", 0.6667, 0.6667, 0.2387], ["C", 0.8333, 0.0, 0.2387], ["C", 0.6667, 0.1667, 0.2387], ["C", 0.8333, 0.5, 0.2387], ["C", 0.0, 0.8333, 0.2387], ["C", 0.0, 0.3333, 0.2387], ["H", 0.1667, 0.6667, 0.2625], ["H", 0.3333, 0.0, 0.2625], ["H", 0.1667, 0.1667, 0.2625], ["H", 0.3333, 0.5, 0.2625], ["H", 0.5, 0.8333, 0.2625], ["H", 0.5, 0.3333, 0.2625], ["H", 0.6667, 0.6667, 0.2625], ["H", 0.8333, 0.0, 0.2625], ["H", 0.6667, 0.1667, 0.2625], ["H", 0.8333, 0.5, 0.2625], ["H", 0.0, 0.8333, 0.2625], ["H", 0.0, 0.3333, 0.2625], ["Lu", 0.2072, 0.808, 0.8125], ["O", 0.8123, 0.6778, 0.6503], ["O", 0.4999, 0.2376, 0.9163], ["O", 0.1535, 0.8054, 0.6465], ["O", 0.717, 0.4922, 0.833], ["Lu", 0.0218, 0.8325, 0.6774], ["Si", 0.5022, 0.4571, 0.7673], ["O", 0.8153, 0.1352, 0.9624], ["O", 0.245, 0.0427, 0.9196], ["O", 0.2509, 0.3036, 0.8903], ["O", 0.338, 0.5813, 0.8975], ["O", 0.0657, 0.0309, 0.8638], ["Si", 0.4653, 0.9808, 0.8435], ["O", 0.88, 0.0083, 0.9188], ["O", 0.6837, 0.766, 0.6964], ["O", 0.1048, 0.1464, 0.7613], ["Si", 0.8081, 0.3416, 0.7507], ["O", 0.7466, 0.1673, 0.892], ["O", 0.4847, 0.3649, 0.7977], ["O", 0.1962, 0.4818, 0.704], ["O", 0.6507, 0.1822, 0.7552], ["O", 0.5103, 0.2268, 0.6919], ["O", 0.6667, 0.3451, 0.6457], ["O", 0.974, 0.801, 0.9155], ["O", 0.4961, 0.5421, 0.8391], ["Lu", 0.8276, 0.9999, 0.679], ["O", 0.5071, 0.3571, 0.7396], ["O", 0.8792, 0.799, 0.8368], ["O", 0.1485, 0.3041, 0.964], ["O", 0.2158, 0.7609, 0.7688], ["O", 0.9932, 0.9875, 0.6489], ["Lu", 0.8754, 0.3459, 0.9302], ["Si", 0.3936, 0.1168, 0.9402], ["Si", 0.3941, 0.1033, 0.6681], ["O", 0.1617, 0.4761, 0.8559], ["Lu", 0.1484, 0.3878, 0.7576], ["O", 0.3292, 0.3302, 0.6962], ["Si", 0.1964, 0.4236, 0.8881], ["O", 0.6099, 0.9274, 0.9241], ["O", 0.9511, 0.9304, 0.7107], ["Lu", 0.8396, 0.6317, 0.7986], ["O", 0.4756, 0.0288, 0.6501], ["Lu", 0.745, 0.8046, 0.7422], ["O", 0.2494, 0.014, 0.6882], ["O", 0.3328, 0.1842, 0.9657], ["Lu", 0.4873, 0.6667, 0.9346], ["O", 0.6904, 0.8412, 0.9651], ["O", 0.9142, 0.2809, 0.7632], ["Lu", 0.4612, 0.6902, 0.858], ["Lu", 0.7609, 0.2819, 0.6775], ["Lu", 0.8356, 0.818, 0.8854], ["O", 0.465, 0.0347, 0.9606], ["Lu", 0.1638, 0.1134, 0.7165], ["O", 0.6439, 0.6474, 0.9054], ["Si", 0.2508, 0.8564, 0.7393], ["O", 0.8171, 0.4621, 0.7729], ["O", 0.4051, 0.819, 0.8285], ["O", 0.9276, 0.8435, 0.7696], ["O", 0.4987, 0.2944, 0.8552], ["Lu", 0.1714, 0.6324, 0.6765], ["O", 0.3408, 0.1816, 0.6447], ["Si", 0.6534, 0.6565, 0.6674], ["Si", 0.9909, 0.9717, 0.8317], ["Si", 0.5419, 0.4243, 0.8314], ["O", 0.9957, 0.4915, 0.9635], ["Si", 0.0819, 0.9917, 0.7728], ["O", 0.9867, 0.49, 0.6499], ["O", 0.3421, 0.6735, 0.9637], ["O", 0.9177, 0.0519, 0.8149], ["O", 0.4266, 0.9409, 0.7324], ["O", 0.6168, 0.1052, 0.8303], ["Si", 0.605, 0.0315, 0.7365], ["O", 0.6883, 0.0699, 0.7043], ["O", 0.6693, 0.8846, 0.8701], ["O", 0.141, 0.825, 0.965], ["O", 0.0087, 0.9734, 0.9648], ["O", 0.849, 0.6808, 0.965], ["O", 0.203, 0.9804, 0.7506], ["O", 0.37, 0.4802, 0.7598], ["Si", 0.1912, 0.3536, 0.684], ["O", 0.479, 0.958, 0.8793], ["Si", 0.5003, 0.3694, 0.7039], ["O", 0.8252, 0.1589, 0.6481], ["Lu", 0.7265, 0.3214, 0.8605], ["O", 0.1831, 0.3575, 0.6484], ["O", 0.6708, 0.95, 0.7575], ["Si", 0.7602, 0.9835, 0.9432], ["O", 0.3258, 0.0002, 0.8412], ["O", 0.0363, 0.6117, 0.8268], ["O", 0.1211, 0.9803, 0.8077], ["O", 0.5138, 0.5132, 0.9623], ["O", 0.0502, 0.2075, 0.6961], ["Lu", 0.7925, 0.1359, 0.7993], ["Lu", 0.6469, 0.4656, 0.9279], ["O", 0.5157, 0.54, 0.6463], ["Si", 0.0565, 0.4667, 0.8272], ["O", 0.6265, 0.519, 0.6918], ["Lu", 0.301, 0.1374, 0.8757], ["O", 0.691, 0.3491, 0.9628], ["O", 0.6772, 0.8204, 0.6466], ["O", 0.8425, 0.3936, 0.7168], ["O", 0.8949, 0.3262, 0.8308], ["O", 0.0564, 0.3462, 0.9092], ["O", 0.335, 0.6758, 0.6478], ["Lu", 0.1129, 0.1678, 0.9289], ["O", 0.6551, 0.6129, 0.7697], ["Si", 0.9981, 0.8178, 0.95], ["Si", 0.6415, 0.9969, 0.8901], ["O", 0.1487, 0.7625, 0.7113], ["O", 0.1461, 0.4693, 0.7986], ["O", 0.8003, 0.4469, 0.9004]]}, "structure_after_r2scan": {"lattice_angstrom": [[9.228, 5.328, 0.0], [-9.228, 5.328, 0.0], [0.0, 0.0, 44.84]], "sites_fractional": [["Si", 0.9954, 0.4963, 0.6119], ["Si", 0.1654, 0.8274, 0.6102], ["Si", 0.0014, 0.999, 0.6119], ["Si", 0.1701, 0.3385, 0.6115], ["Si", 0.3373, 0.6694, 0.6113], ["Si", 0.3343, 0.1702, 0.609], ["Si", 0.5028, 0.5064, 0.6104], ["Si", 0.6684, 0.8329, 0.6105], ["Si", 0.4959, 0.0052, 0.6127], ["Si", 0.6667, 0.3372, 0.6102], ["Si", 0.8307, 0.6679, 0.6115], ["Si", 0.833, 0.1649, 0.6111], ["C", 0.1657, 0.6621, 0.597], ["C", 0.3304, 0.9993, 0.5969], ["C", 0.1657, 0.1688, 0.5979], ["C", 0.335, 0.5021, 0.5969], ["C", 0.5026, 0.8396, 0.5985], ["C", 0.5002, 0.3374, 0.5965], ["C", 0.6683, 0.6685, 0.5958], ["C", 0.8353, 0.0002, 0.5974], ["C", 0.6657, 0.167, 0.5977], ["C", 0.8345, 0.5039, 0.5972], ["C", 0.9997, 0.8323, 0.5977], ["C", 0.0, 0.3327, 0.5978], ["Si", 0.166, 0.665, 0.5551], ["Si", 0.333, 0.9994, 0.5549], ["Si", 0.1659, 0.167, 0.5552], ["Si", 0.3334, 0.5001, 0.555], ["Si", 0.5006, 0.8352, 0.5556], ["Si", 0.5002, 0.3346, 0.5548], ["Si", 0.6672, 0.6667, 0.5545], ["Si", 0.8337, 1.0, 0.5552], ["Si", 0.666, 0.1659, 0.5554], ["Si", 0.834, 0.5014, 0.5551], ["Si", 0.9994, 0.8327, 0.5552], ["Si", 0.0002, 0.3334, 0.5554], ["C", 0.1667, 0.5, 0.5411], ["C", 0.3333, 0.8333, 0.5411], ["C", 0.1667, 1.0, 0.5411], ["C", 0.3333, 0.3333, 0.5411], ["C", 0.5, 0.6667, 0.5411], ["C", 0.5, 0.1667, 0.5411], ["C", 0.6667, 0.5, 0.5411], ["C", 0.8333, 0.8333, 0.5411], ["C", 0.6667, 1.0, 0.5411], ["C", 0.8333, 0.3333, 0.5411], ["C", 0.0, 0.6667, 0.5411], ["C", 0.0, 0.1667, 0.5411], ["Si", 0.1667, 0.5, 0.4989], ["Si", 0.3333, 0.8333, 0.4989], ["Si", 0.1667, 1.0, 0.4989], ["Si", 0.3333, 0.3333, 0.4989], ["Si", 0.5, 0.6667, 0.4989], ["Si", 0.5, 0.1667, 0.4989], ["Si", 0.6667, 0.5, 0.4989], ["Si", 0.8333, 0.8333, 0.4989], ["Si", 0.6667, 1.0, 0.4989], ["Si", 0.8333, 0.3333, 0.4989], ["Si", 0.0, 0.6667, 0.4989], ["Si", 0.0, 0.1667, 0.4989], ["C", 0.1667, 0.6667, 0.4848], ["C", 0.3333, 0.0, 0.4848], ["C", 0.1667, 0.1667, 0.4848], ["C", 0.3333, 0.5, 0.4848], ["C", 0.5, 0.8333, 0.4848], ["C", 0.5, 0.3333, 0.4848], ["C", 0.6667, 0.6667, 0.4848], ["C", 0.8333, 0.0, 0.4848], ["C", 0.6667, 0.1667, 0.4848], ["C", 0.8333, 0.5, 0.4848], ["C", 0.0, 0.8333, 0.4848], ["C", 0.0, 0.3333, 0.4848], ["Si", 0.1667, 0.6667, 0.4427], ["Si", 0.3333, 0.0, 0.4427], ["Si", 0.1667, 0.1667, 0.4427], ["Si", 0.3333, 0.5, 0.4427], ["Si", 0.5, 0.8333, 0.4427], ["Si", 0.5, 0.3333, 0.4427], ["Si", 0.6667, 0.6667, 0.4427], ["Si", 0.8333, 0.0, 0.4427], ["Si", 0.6667, 0.1667, 0.4427], ["Si", 0.8333, 0.5, 0.4427], ["Si", 0.0, 0.8333, 0.4427], ["Si", 0.0, 0.3333, 0.4427], ["C", 1.0, 0.5, 0.4288], ["C", 0.1667, 0.8333, 0.4288], ["C", 0.0, 0.0, 0.4288], ["C", 0.1667, 0.3333, 0.4288], ["C", 0.3333, 0.6667, 0.4288], ["C", 0.3333, 0.1667, 0.4288], ["C", 0.5, 0.5, 0.4288], ["C", 0.6667, 0.8333, 0.4288], ["C", 0.5, 1.0, 0.4288], ["C", 0.6667, 0.3333, 0.4288], ["C", 0.8333, 0.6667, 0.4288], ["C", 0.8333, 0.1667, 0.4288], ["Si", 1.0, 0.5, 0.3865], ["Si", 0.1667, 0.8333, 0.3865], ["Si", 0.0, 0.0, 0.3865], ["Si", 0.1667, 0.3333, 0.3865], ["Si", 0.3333, 0.6667, 0.3865], ["Si", 0.3333, 0.1667, 0.3865], ["Si", 0.5, 0.5, 0.3865], ["Si", 0.6667, 0.8333, 0.3865], ["Si", 0.5, 1.0, 0.3865], ["Si", 0.6667, 0.3333, 0.3865], ["Si", 0.8333, 0.6667, 0.3865], ["Si", 0.8333, 0.1667, 0.3865], ["C", 0.1667, 0.6667, 0.3725], ["C", 0.3333, 0.0, 0.3725], ["C", 0.1667, 0.1667, 0.3725], ["C", 0.3333, 0.5, 0.3725], ["C", 0.5, 0.8333, 0.3725], ["C", 0.5, 0.3333, 0.3725], ["C", 0.6667, 0.6667, 0.3725], ["C", 0.8333, 0.0, 0.3725], ["C", 0.6667, 0.1667, 0.3725], ["C", 0.8333, 0.5, 0.3725], ["C", 0.0, 0.8333, 0.3725], ["C", 0.0, 0.3333, 0.3725], ["H", 0.1667, 0.6667, 0.3486], ["H", 0.3333, 0.0, 0.3486], ["H", 0.1667, 0.1667, 0.3486], ["H", 0.3333, 0.5, 0.3486], ["H", 0.5, 0.8333, 0.3486], ["H", 0.5, 0.3333, 0.3486], ["H", 0.6667, 0.6667, 0.3486], ["H", 0.8333, 0.0, 0.3486], ["H", 0.6667, 0.1667, 0.3486], ["H", 0.8333, 0.5, 0.3486], ["H", 0.0, 0.8333, 0.3486], ["H", 0.0, 0.3333, 0.3486], ["Si", 0.0002, 0.4983, 0.9988], ["Si", 0.1631, 0.8277, 0.0016], ["Si", 0.0039, 0.9947, 0.0022], ["Si", 0.1638, 0.3288, 0.9996], ["Si", 0.332, 0.6658, 0.9991], ["Si", 0.3314, 0.1683, 0.0013], ["Si", 0.4993, 0.499, 0.9986], ["Si", 0.6681, 0.8324, 0.0021], ["Si", 0.4919, 0.0057, 0.9972], ["Si", 0.673, 0.3374, 0.9985], ["Si", 0.8329, 0.6641, 0.0022], ["Si", 0.8307, 0.1619, 0.0005], ["C", 0.1667, 0.664, 0.0141], ["C", 0.329, 0.9989, 0.014], ["C", 0.1655, 0.1645, 0.015], ["C", 0.3324, 0.498, 0.0131], ["C", 0.5005, 0.8384, 0.0121], ["C", 0.5025, 0.334, 0.013], ["C", 0.6647, 0.6646, 0.0143], ["C", 0.8361, 0.9989, 0.0141], ["C", 0.6646, 0.1654, 0.0123], ["C", 0.8348, 0.4998, 0.0145], ["C", 0.9986, 0.8293, 0.0162], ["C", 0.9969, 0.3294, 0.0134], ["Si", 0.1663, 0.6656, 0.056], ["Si", 0.3328, 0.9995, 0.0562], ["Si", 0.1665, 0.1663, 0.0566], ["Si", 0.3331, 0.4994, 0.0555], ["Si", 0.4997, 0.835, 0.0554], ["Si", 0.5009, 0.334, 0.0556], ["Si", 0.6657, 0.6656, 0.0564], ["Si", 0.8343, 0.0003, 0.0565], ["Si", 0.6659, 0.1664, 0.0554], ["Si", 0.8337, 0.4997, 0.0562], ["Si", 0.9999, 0.8325, 0.0573], ["Si", 0.9992, 0.3327, 0.0557], ["C", 0.1667, 0.5, 0.0701], ["C", 0.3333, 0.8333, 0.0701], ["C", 0.1667, 1.0, 0.0701], ["C", 0.3333, 0.3333, 0.0701], ["C", 0.5, 0.6667, 0.0701], ["C", 0.5, 0.1667, 0.0701], ["C", 0.6667, 0.5, 0.0701], ["C", 0.8333, 0.8333, 0.0701], ["C", 0.6667, 1.0, 0.0701], ["C", 0.8333, 0.3333, 0.0701], ["C", 0.0, 0.6667, 0.0701], ["C", 0.0, 0.1667, 0.0701], ["Si", 0.1667, 0.5, 0.1123], ["Si", 0.3333, 0.8333, 0.1123], ["Si", 0.1667, 1.0, 0.1123], ["Si", 0.3333, 0.3333, 0.1123], ["Si", 0.5, 0.6667, 0.1123], ["Si", 0.5, 0.1667, 0.1123], ["Si", 0.6667, 0.5, 0.1123], ["Si", 0.8333, 0.8333, 0.1123], ["Si", 0.6667, 1.0, 0.1123], ["Si", 0.8333, 0.3333, 0.1123], ["Si", 0.0, 0.6667, 0.1123], ["Si", 0.0, 0.1667, 0.1123], ["C", 0.1667, 0.6667, 0.1264], ["C", 0.3333, 0.0, 0.1264], ["C", 0.1667, 0.1667, 0.1264], ["C", 0.3333, 0.5, 0.1264], ["C", 0.5, 0.8333, 0.1264], ["C", 0.5, 0.3333, 0.1264], ["C", 0.6667, 0.6667, 0.1264], ["C", 0.8333, 0.0, 0.1264], ["C", 0.6667, 0.1667, 0.1264], ["C", 0.8333, 0.5, 0.1264], ["C", 0.0, 0.8333, 0.1264], ["C", 0.0, 0.3333, 0.1264], ["Si", 0.1667, 0.6667, 0.1685], ["Si", 0.3333, 0.0, 0.1685], ["Si", 0.1667, 0.1667, 0.1685], ["Si", 0.3333, 0.5, 0.1685], ["Si", 0.5, 0.8333, 0.1685], ["Si", 0.5, 0.3333, 0.1685], ["Si", 0.6667, 0.6667, 0.1685], ["Si", 0.8333, 0.0, 0.1685], ["Si", 0.6667, 0.1667, 0.1685], ["Si", 0.8333, 0.5, 0.1685], ["Si", 0.0, 0.8333, 0.1685], ["Si", 0.0, 0.3333, 0.1685], ["C", 1.0, 0.5, 0.1824], ["C", 0.1667, 0.8333, 0.1824], ["C", 0.0, 0.0, 0.1824], ["C", 0.1667, 0.3333, 0.1824], ["C", 0.3333, 0.6667, 0.1824], ["C", 0.3333, 0.1667, 0.1824], ["C", 0.5, 0.5, 0.1824], ["C", 0.6667, 0.8333, 0.1824], ["C", 0.5, 1.0, 0.1824], ["C", 0.6667, 0.3333, 0.1824], ["C", 0.8333, 0.6667, 0.1824], ["C", 0.8333, 0.1667, 0.1824], ["Si", 1.0, 0.5, 0.2246], ["Si", 0.1667, 0.8333, 0.2246], ["Si", 0.0, 0.0, 0.2246], ["Si", 0.1667, 0.3333, 0.2246], ["Si", 0.3333, 0.6667, 0.2246], ["Si", 0.3333, 0.1667, 0.2246], ["Si", 0.5, 0.5, 0.2246], ["Si", 0.6667, 0.8333, 0.2246], ["Si", 0.5, 1.0, 0.2246], ["Si", 0.6667, 0.3333, 0.2246], ["Si", 0.8333, 0.6667, 0.2246], ["Si", 0.8333, 0.1667, 0.2246], ["C", 0.1667, 0.6667, 0.2387], ["C", 0.3333, 0.0, 0.2387], ["C", 0.1667, 0.1667, 0.2387], ["C", 0.3333, 0.5, 0.2387], ["C", 0.5, 0.8333, 0.2387], ["C", 0.5, 0.3333, 0.2387], ["C", 0.6667, 0.6667, 0.2387], ["C", 0.8333, 0.0, 0.2387], ["C", 0.6667, 0.1667, 0.2387], ["C", 0.8333, 0.5, 0.2387], ["C", 0.0, 0.8333, 0.2387], ["C", 0.0, 0.3333, 0.2387], ["H", 0.1667, 0.6667, 0.2625], ["H", 0.3333, 0.0, 0.2625], ["H", 0.1667, 0.1667, 0.2625], ["H", 0.3333, 0.5, 0.2625], ["H", 0.5, 0.8333, 0.2625], ["H", 0.5, 0.3333, 0.2625], ["H", 0.6667, 0.6667, 0.2625], ["H", 0.8333, 0.0, 0.2625], ["H", 0.6667, 0.1667, 0.2625], ["H", 0.8333, 0.5, 0.2625], ["H", 0.0, 0.8333, 0.2625], ["H", 0.0, 0.3333, 0.2625], ["Lu", 0.2249, 0.7516, 0.8094], ["O", 0.8184, 0.677, 0.65], ["O", 0.5019, 0.2379, 0.9171], ["O", 0.159, 0.8051, 0.6464], ["O", 0.6998, 0.4536, 0.8302], ["Lu", 0.0341, 0.8394, 0.6777], ["Si", 0.4908, 0.4387, 0.7667], ["O", 0.8142, 0.133, 0.9619], ["O", 0.2512, 0.027, 0.9183], ["O", 0.2399, 0.2728, 0.8879], ["O", 0.34, 0.5577, 0.8964], ["O", 0.0566, 0.9927, 0.8614], ["Si", 0.4739, 0.9573, 0.8408], ["O", 0.8837, 0.0033, 0.9198], ["O", 0.6926, 0.7651, 0.6962], ["O", 0.0974, 0.0885, 0.765], ["Si", 0.8389, 0.3457, 0.7497], ["O", 0.7612, 0.1653, 0.8923], ["O", 0.4674, 0.3331, 0.795], ["O", 0.2071, 0.4841, 0.7026], ["O", 0.6845, 0.1844, 0.7548], ["O", 0.5204, 0.2262, 0.6912], ["O", 0.6703, 0.3445, 0.6455], ["O", 0.9745, 0.7928, 0.9162], ["O", 0.4729, 0.4924, 0.8391], ["Lu", 0.8389, 0.0006, 0.679], ["O", 0.5035, 0.3471, 0.7385], ["O", 0.8414, 0.7671, 0.838], ["O", 0.1541, 0.3043, 0.9644], ["O", 0.2514, 0.7182, 0.762], ["O", 0.9991, 0.9859, 0.6487], ["Lu", 0.8824, 0.3433, 0.9295], ["Si", 0.3956, 0.1109, 0.9397], ["Si", 0.3976, 0.1006, 0.6688], ["O", 0.1409, 0.444, 0.8573], ["Lu", 0.1774, 0.482, 0.7554], ["O", 0.3373, 0.329, 0.6951], ["Si", 0.195, 0.4007, 0.8875], ["O", 0.6108, 0.9244, 0.9233], ["O", 0.9611, 0.9295, 0.7115], ["Lu", 0.8406, 0.6139, 0.8007], ["O", 0.4757, 0.0242, 0.6502], ["Lu", 0.7537, 0.7883, 0.7416], ["O", 0.2574, 0.0174, 0.6907], ["O", 0.3252, 0.1734, 0.9645], ["Lu", 0.482, 0.6612, 0.9348], ["O", 0.6885, 0.8385, 0.9648], ["O", 0.9565, 0.299, 0.7624], ["Lu", 0.4986, 0.6658, 0.8611], ["Lu", 0.7771, 0.2894, 0.6759], ["Lu", 0.8429, 0.8213, 0.8864], ["O", 0.4678, 0.0326, 0.9607], ["Lu", 0.1711, 0.1177, 0.7214], ["O", 0.6345, 0.6433, 0.9016], ["Si", 0.2754, 0.8405, 0.7372], ["O", 0.8462, 0.4665, 0.7716], ["O", 0.4253, 0.7884, 0.8318], ["O", 0.9286, 0.7897, 0.765], ["O", 0.4847, 0.2495, 0.852], ["Lu", 0.1743, 0.6262, 0.6733], ["O", 0.3413, 0.1754, 0.6452], ["Si", 0.6607, 0.6562, 0.6669], ["Si", 0.9732, 0.9297, 0.83], ["Si", 0.5245, 0.3822, 0.829], ["O", 0.996, 0.4894, 0.9633], ["Si", 0.0796, 0.9357, 0.7727], ["O", 0.9837, 0.4832, 0.6489], ["O", 0.3415, 0.6735, 0.9635], ["O", 0.9133, 0.021, 0.8132], ["O", 0.4505, 0.9427, 0.7318], ["O", 0.6241, 0.0802, 0.8263], ["Si", 0.6284, 0.033, 0.7352], ["O", 0.7063, 0.0768, 0.703], ["O", 0.6831, 0.8899, 0.8701], ["O", 0.1404, 0.8189, 0.9652], ["O", 0.011, 0.9694, 0.9649], ["O", 0.8475, 0.6788, 0.9653], ["O", 0.2173, 0.9397, 0.7544], ["O", 0.3522, 0.4547, 0.7596], ["Si", 0.1984, 0.3496, 0.6838], ["O", 0.4943, 0.9768, 0.8774], ["Si", 0.506, 0.3664, 0.7027], ["O", 0.8313, 0.1571, 0.6477], ["Lu", 0.7187, 0.2975, 0.8594], ["O", 0.1845, 0.3571, 0.6483], ["O", 0.6913, 0.9468, 0.7554], ["Si", 0.7602, 0.9811, 0.943], ["O", 0.3243, 0.9577, 0.8355], ["O", 0.0246, 0.6015, 0.8303], ["O", 0.0876, 0.9019, 0.8082], ["O", 0.5145, 0.5125, 0.9617], ["O", 0.0604, 0.2032, 0.6963], ["Lu", 0.8118, 0.1279, 0.7964], ["Lu", 0.65, 0.4613, 0.9268], ["O", 0.5212, 0.5378, 0.6465], ["Si", 0.0506, 0.4597, 0.8295], ["O", 0.6345, 0.5189, 0.6921], ["Lu", 0.2872, 0.097, 0.8728], ["O", 0.6932, 0.3502, 0.9624], ["O", 0.6825, 0.8193, 0.6467], ["O", 0.8716, 0.3987, 0.7158], ["O", 0.894, 0.3132, 0.8282], ["O", 0.065, 0.3343, 0.9115], ["O", 0.3447, 0.6751, 0.647], ["Lu", 0.1216, 0.1627, 0.9306], ["O", 0.642, 0.5942, 0.7705], ["Si", 0.9983, 0.8128, 0.9507], ["Si", 0.6485, 0.9969, 0.8894], ["O", 0.1706, 0.7572, 0.7093], ["O", 0.1664, 0.5139, 0.8024], ["O", 0.7959, 0.4339, 0.8989]]}, "definitions": "The barrier for holes is the channel's valence edge less the insulator's, and that for electrons is the insulator's conduction edge less the channel's. By our own rule, the glass's valence edge passes over one filled level for every 20 anions, which in oxides usually puts it 0.2 to 0.7 eV under the highest, and with nitrogen can put it further. Its conduction edge passes over up to as many empty levels that are spread over fewer than ten atoms.", "run_times": ["r²SCAN and HSE06 on the channel's crystal (8 atoms): 8 s on 16 vCPUs (Intel Xeon).", "melt, quench and vibrations of the glass with PET-MAD, 6 runs (110 atoms): 1,744 to 3,877 s each on 4 vCPUs (AMD EPYC).", "r²SCAN relaxation of the glass in the DFT code, 6 runs (110 atoms): 116 to 485 s each on 16 vCPUs (AMD EPYC, Intel Xeon).", "levels of the glass in the DFT code, once with HSE06 and twice with dielectric-dependent PBE0, 6 runs (110 atoms): 393 to 853 s each on 16 vCPUs (AMD EPYC, Intel Xeon).", "melt and quench of the insulator on the channel with PET-MAD, 10 runs (279 atoms): 1,204 to 2,009 s each on 16 vCPUs (AMD EPYC).", "r²SCAN relaxation of the stack in the DFT code, 10 runs (375 atoms): 224 to 654 s each on 16 vCPUs (AMD EPYC, Intel Xeon)."]}